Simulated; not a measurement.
{"title": "an adsorbed Cu atom taking F from the terrace, and leaving as CuF, on Cu(111) with 1 F on the cell's terrace", "sort": "a metal adatom's uptake of a ligand, and its desorption", "process": "chemical etching, by neutral molecules or atoms in a vacuum, with no ions, light or solvent", "equation": "*Cu + *F → CuF(g)", "notation": "A star marks an atom or group that is bound to the metal, and (g) one molecule in the gas. The adatom is written with every ligand that touches it, whether or not that also touches the terrace.", "surface": "Cu(111), with one Cu adatom as *Cu, and 1 further F on the terrace in each cell (1.1 per nm²). A learned potential relaxed 168 arrangements, and DFT 3 of the lowest that have just those ligands on the adatom, a further F near it and a whole terrace. The lowest that kept those ligands and the terrace in DFT is used, and another form may be lower.", "series": [{"series": "A metal's adatom takes a ligand from the terrace and desorbs (the element that it takes: F; the atoms of that element that it already has: 0; its other ligands, which are O atoms: 0; the atoms of that element on the cell's terrace: 1)", "what_changes": "the metal and its face", "here": "Cu on Cu(111)"}, {"series": "A metal's adatom takes a ligand from the terrace and desorbs (the metal and its face: Cu on Cu(111); the atoms of that element that it already has: 0; its other ligands, which are O atoms: 0; the atoms of that element on the cell's terrace: 1)", "what_changes": "the element that it takes", "here": "F"}, {"series": "A metal's adatom takes a ligand from the terrace and desorbs (the metal and its face: Cu on Cu(111); the element that it takes: F; its other ligands, which are O atoms: 0; the atoms of that element on the cell's terrace: 1)", "what_changes": "the atoms of that element that it already has", "here": 0}], "method": {"slab": "The slab was cut from the bulk crystal, with 4 atomic layers. The lowest 2 are held at the bulk's places. For this record DFT relaxed all but the 32 held atoms of the slab's 66 (Cu₆₅F), in a periodic cell of 10.07 by 10.07 Å at 120° (0.88 nm²) that is 20 Å high.", "dft": "Plane-wave PAW DFT, with a cutoff of 570 eV (around which the plane waves fade out), a 4×4 mesh of k-points shifted from Γ by 0.5 and 0.5 of a step, Gaussian smearing of 0.2 eV and a dipole correction. Each gas is one molecule in a box, at the same cutoff. Structures were converged on r²SCAN+rVV10's own forces, to 0.03 eV/Å unless a doubt says otherwise, by our optimiser, in which a learned potential only chooses the next point. Each energy is then a single point with a search for lower electronic states, magnetic ones included. The values in rev-vdW-DF2 and RPBE are such single points on r²SCAN+rVV10's structures, and not those methods' own minima or saddles. RPBE has no dispersion term, so can put a state that dispersion binds, as it does a large adsorbed molecule, far too high.", "search": "Paths were searched with the potential PET-MAD (PET-MAD-S 1.6, learned from r²SCAN without spin), with D3(BJ) added. From 2 choices of reacting atoms it relaxed 95 poses with the bonds half made, tried to climb from 3 of them to saddles, and drove the bonds from 10 other starts, and found 11 paths, repeats included. The choices were of these sorts: with F pulled along the terrace; with F pulled off the terrace. 3 of the lowest paths were then tried in DFT. The record gives the lowest, preferring those without side reactions. Each saddle has a negative curvature in DFT, and was followed down on both sides. A lower path, or another reaction altogether, may exist. Beside those counts, a second search from 24 new starts, with another learned potential, offered DFT one further path. Lastly, a learned potential tried 225 hops, turns and uptakes, in search of a lower route, with any minima that the terrace's symmetry or an exchange of like atoms relates taken as one. That gave none.", "zero_point_terms": "They are harmonic, from the vibrations of 8 atoms at and around the reacting bonds, with all the others held.", "warnings": "The optimiser's points go through the program's interface for dynamics, which can warn of a trajectory's energy whenever the search jumps to an unrelated structure. A real change of electronic state at a given structure shows against its single point, and is then listed as a doubt."}, "known_errors": ["This sort of step hasn't been checked against measurements. In a related check of 14 measured bonds of H, O, Cl and I atoms to metals, r²SCAN+rVV10 overbound by a mean 12% (28% in the four with a halogen), where RPBE erred by 5%.", "In 25 such steps whose site and path were searched again, from other seeds and harder, the barrier moved by a mean 0.09 eV (16%). It fell by 0.1 to 0.2 eV in four, and rose by 0.1 to 0.5 eV in six. ", "Energies are electronic ones, extrapolated to no smearing, with no zero-point, thermal or entropy terms and no spin–orbit coupling. They hold for this slab and coverage, and the slab's size wasn't varied for this case.", "The adatom stands for one that a step edge, an ion or earlier etching has supplied, and the cost of making it isn't included. Real metals often etch through a thicker reacted layer, or as dimers and trimers, which weren't calculated."], "reacting_bonds": {"mechanism_searched": "The adatom binds one more F, which may also stay bound to the terrace. The path ends at the adsorbed CuF, if that has a minimum, and the desorption is then given only as an energy.", "bonds_to_form": ["Cu65–F66"], "bonds_free_to_break_or_stay": ["Cu49–F66", "Cu54–F66", "Cu50–F66"]}, "outcome": "One saddle was found on the path. The step's largest rise is from the path's end to the products apart. At the path's end the new ligand is on 1 terrace atom.", "values": [{"quantity": "barrier", "definition": "The energy of the saddle less that of the surface before the step.", "eV": {"r²SCAN+rVV10": 0.16, "rev-vdW-DF2": 0.13, "RPBE": 0.1}, "agreement": "The slab's 2 methods with dispersion span 0.03 eV, or 19% of r²SCAN+rVV10's value.", "zero_point_term_to_add_eV": {"r²SCAN+rVV10": -0.02}}, {"quantity": "reverse barrier", "definition": "The energy of the saddle less that of the path's end.", "eV": {"r²SCAN+rVV10": 0.18, "rev-vdW-DF2": 0.19, "RPBE": 0.26}, "agreement": "The slab's 2 methods with dispersion span 0.01 eV, or 6% of r²SCAN+rVV10's value.", "zero_point_term_to_add_eV": {"r²SCAN+rVV10": -0.02}}, {"quantity": "largest rise", "definition": "Each method's own largest rise from one state to a later one, between the reactants and the products, among the states that it calculated. In r²SCAN+rVV10 it's from the path's end to the products apart.", "eV": {"r²SCAN+rVV10": 2.9, "rev-vdW-DF2": 2.37, "RPBE": 1.71}, "agreement": "The slab's 2 methods with dispersion span 0.53 eV, or 18% of r²SCAN+rVV10's value.", "zero_point_term_to_add_eV": {"r²SCAN+rVV10": -0.03}}, {"quantity": "reaction energy", "definition": "The energy of the products apart less that of the surface before the step. It's negative where the step releases energy. The surface after was relaxed from this path's end, and may not be in its lowest form.", "eV": {"r²SCAN+rVV10": 2.88, "rev-vdW-DF2": 2.31, "RPBE": 1.56}, "agreement": "The slab's 2 methods with dispersion agree on the sign, and span 0.57 eV, or 20% of r²SCAN+rVV10's value. RPBE, without dispersion, has the same sign as r²SCAN+rVV10.", "zero_point_term_to_add_eV": {"r²SCAN+rVV10": -0.03}}, {"quantity": "reaction energy before anything leaves", "definition": "The energy of the path's end less that of the surface before the step. The path's end may not be the adsorbed product's lowest form.", "eV": {"r²SCAN+rVV10": -0.02, "rev-vdW-DF2": -0.06, "RPBE": -0.15}, "agreement": "The slab's 2 methods with dispersion agree on the sign, and span 0.04 eV.", "zero_point_term_to_add_eV": {"r²SCAN+rVV10": 0.0}}, {"quantity": "desorption energy of what leaves", "definition": "The energy of the products apart less that of the path's end. It includes the surface's relaxation afterwards, and no barrier to it was searched for. The path's end may not be the adsorbed product's lowest form.", "eV": {"r²SCAN+rVV10": 2.9, "rev-vdW-DF2": 2.37, "RPBE": 1.71}, "agreement": "The slab's 2 methods with dispersion agree on the sign, and span 0.53 eV, or 18% of r²SCAN+rVV10's value. RPBE, without dispersion, has the same sign as r²SCAN+rVV10.", "zero_point_term_to_add_eV": {"r²SCAN+rVV10": -0.03}}], "rate_constants": {"about": "log₁₀ of rates in s⁻¹ over one saddle at one site, by harmonic transition-state theory. Each takes its method's energies, and r²SCAN+rVV10's quantum vibrations of the atoms that the zero-point terms cover, with those under 50 cm⁻¹ raised to that. The spread is that of the methods with dispersion. It isn't the whole error, since tunnelling, other paths, anharmonic motion and the other atoms' entropy are left out. None is given where a barrier is too low for the theory, or from a molecule that the method binds by under 3kT. They haven't been checked against measurements, and aren't rates of growth or etching.", "tables": [{"of": "From the surface before the step over the saddle. The products lie above this saddle, so the whole step can be far slower.", "rates": [{"celsius": 25, "log10_per_second": {"r²SCAN+rVV10": 10.2, "rev-vdW-DF2": 10.7, "RPBE": 11.1}, "spread_in_decades": 0.5}, {"celsius": 250, "log10_per_second": {"r²SCAN+rVV10": 11.3, "rev-vdW-DF2": 11.6, "RPBE": 11.9}, "spread_in_decades": 0.3}, {"celsius": 600, "log10_per_second": {"r²SCAN+rVV10": 11.9, "rev-vdW-DF2": 12.1, "RPBE": 12.3}, "spread_in_decades": 0.2}]}, {"of": "Backwards from the path's end over the saddle.", "rates": [{"celsius": 25, "log10_per_second": {"r²SCAN+rVV10": 9.8, "rev-vdW-DF2": 9.6, "RPBE": 8.5}, "spread_in_decades": 0.2}, {"celsius": 250, "log10_per_second": {"r²SCAN+rVV10": 11.1, "rev-vdW-DF2": 10.9, "RPBE": 10.3}, "spread_in_decades": 0.2}, {"celsius": 600, "log10_per_second": {"r²SCAN+rVV10": 11.7, "rev-vdW-DF2": 11.7, "RPBE": 11.3}, "spread_in_decades": 0.0}]}]}, "notes": ["A separate search found no form of the adsorbed product that lies more than 0.05 eV below the path's end in r²SCAN+rVV10."], "states": {"about": "All of these are r²SCAN+rVV10's, unless a key names another method. An atom's number is its place in the cell, and a bonded neighbour is any atom within about 1.3 times the sum of the covalent radii, which at a saddle can be a mere contact. Energies count from the surface before the step, with any arriving gas far away. An imaginary wavenumber is from DFT's curvature along a direction that the optimiser's model gave, so its size is a lower limit. Where a molecule has no bound empty level, its LUMO is a state of its box. A d band's centre is taken from 10 eV below the Fermi level to 5 eV above. The dipole is the whole cell's, and is positive where its positive end is on top.", "in_order": [{"state": "the surface before the step", "is": "a minimum", "energy_eV": 0.0, "lengths_Å": {"Cu65–F66": 3.9, "Cu49–F66": 2.07, "Cu54–F66": 2.06, "Cu50–F66": 2.05}, "bonded_neighbours_Å": {"Cu49": "F66 2.07, 9 Cu at 2.47 to 2.65", "Cu50": "F66 2.05, 9 Cu at 2.47 to 2.65", "Cu54": "F66 2.06, 9 Cu at 2.47 to 2.64", "Cu65": "Cu56 2.34, Cu52 2.35, Cu53 2.36", "F66": "Cu50 2.05, Cu54 2.06, Cu49 2.07"}, "bader_charges_e": {"Cu49": 0.2, "Cu50": 0.19, "Cu54": 0.19, "Cu65": 0.06, "F66": -0.73}, "work_function_eV": 4.67, "d_band_centres_from_the_fermi_level_eV": {"Cu49": -2.55, "Cu50": -2.6, "Cu54": -2.6, "Cu65": -2.01}, "dipole_e_Å": 0.14}, {"state": "the path's start", "is": "a minimum", "energy_eV": 0.0, "lengths_Å": {"Cu65–F66": 3.91, "Cu49–F66": 2.06, "Cu54–F66": 2.06, "Cu50–F66": 2.05}}, {"state": "the saddle", "is": "a saddle", "energy_eV": 0.16, "lengths_Å": {"Cu65–F66": 2.38, "Cu49–F66": 2.34, "Cu54–F66": 2.07, "Cu50–F66": 2.13}, "angles_deg": {"Cu49–F66–Cu65": 59, "Cu54–F66–Cu65": 93, "Cu50–F66–Cu65": 128}, "imaginary_wavenumber_per_cm": 66, "bonded_neighbours_Å": {"Cu49": "10 Cu at 2.32 to 2.63", "Cu50": "F66 2.13, 9 Cu at 2.49 to 2.60", "Cu54": "F66 2.07, 9 Cu at 2.49 to 2.63", "Cu65": "Cu49 2.32, Cu53 2.35, Cu52 2.41", "F66": "Cu54 2.07, Cu50 2.13"}, "bader_charges_e": {"Cu49": 0.07, "Cu50": 0.18, "Cu54": 0.19, "Cu65": 0.19, "F66": -0.74}, "work_function_eV": 4.72, "dipole_e_Å": 0.11, "other_bonds_since_the_reactants": "Cu56–Cu65 parted"}, {"state": "the path's end", "is": "a minimum", "energy_eV": -0.02, "lengths_Å": {"Cu65–F66": 1.91, "Cu49–F66": 3.05, "Cu54–F66": 2.03, "Cu50–F66": 3.39}, "bonded_neighbours_Å": {"Cu49": "10 Cu at 2.32 to 2.68", "Cu50": "9 Cu at 2.48 to 2.56", "Cu54": "F66 2.03, 9 Cu at 2.55 to 2.64", "Cu65": "F66 1.91, Cu49 2.32, Cu53 2.32, Cu52 2.48", "F66": "Cu65 1.91, Cu54 2.03"}, "bader_charges_e": {"Cu49": -0.03, "Cu50": 0.0, "Cu54": 0.24, "Cu65": 0.35, "F66": -0.72}, "work_function_eV": 5.04, "dipole_e_Å": -0.05, "other_bonds_since_the_reactants": "Cu49–Cu65 formed, and Cu56–Cu65 parted"}, {"state": "the surface after the step", "is": "a minimum", "bonded_neighbours_Å": {"Cu49": "9 Cu at 2.50 to 2.52", "Cu50": "9 Cu at 2.50 to 2.52", "Cu54": "9 Cu at 2.50 to 2.52"}, "bader_charges_e": {"Cu49": -0.03, "Cu50": -0.03, "Cu54": -0.03}, "work_function_eV": 4.93, "dipole_e_Å": 0.0}, {"state": "the leaving gas", "is": "a molecule of CuF", "lengths_Å": {"Cu65–F66": 1.72}, "bonded_neighbours_Å": {"Cu65": "F66 1.72", "F66": "Cu65 1.72"}, "bader_charges_e": {"Cu65": 0.66, "F66": -0.66}, "homo_lumo_gap_eV": {"r²SCAN+rVV10": 2.27}}]}, "structures": {"about": "Positions in Å of the reacting groups and the atoms that hold them, with the vacuum along +z. The minima and saddles are r²SCAN+rVV10's. The slab is periodic in its plane, so two bonded atoms may be printed a cell apart.", "the path's start": "Cu49 0.00 5.74 12.21; Cu50 -1.33 8.03 12.18; Cu52 1.24 3.61 12.13; Cu53 2.54 5.82 12.11; Cu54 1.31 8.04 12.18; Cu56 3.80 3.62 12.13; Cu65 2.54 4.36 13.96; F66 -0.02 7.29 13.57", "the saddle": "Cu49 -0.07 5.77 12.04; Cu50 -1.30 8.02 12.22; Cu52 1.26 3.63 12.19; Cu53 2.56 5.82 12.10; Cu54 1.30 8.01 12.21; Cu56 3.76 3.65 12.16; Cu65 1.18 5.30 13.93; F66 0.06 7.38 13.74", "the path's end": "Cu49 -0.09 5.80 12.03; Cu50 -1.30 8.01 12.13; Cu52 1.25 3.68 12.24; Cu53 2.59 5.80 12.04; Cu54 1.25 7.98 12.33; Cu56 3.77 3.63 12.16; Cu65 1.25 5.51 13.91; F66 1.25 7.38 14.27"}, "run_times": ["search for an adatom's site with the learned potential PET-MAD and D3(BJ), 2 runs (66 atoms): 233 to 343 s each on 16 vCPUs (AMD EPYC).", "r²SCAN+rVV10 relaxation, with the learned potential PET-MAD choosing the steps, 8 runs (64 to 66 atoms): 128 to 486 s each on 16 vCPUs (AMD EPYC, Intel Xeon).", "r²SCAN+rVV10 single point, with a search for lower electronic states, 11 runs (64 to 66 atoms): 515 to 1,954 s each on 16 vCPUs (AMD EPYC, Intel Xeon).", "r²SCAN+rVV10 relaxations of a molecule in the DFT code, from several shapes and spins (2 atoms): 250 s on 8 vCPUs (AMD EPYC).", "search for the step's paths with the learned potential PET-MAD and D3(BJ) (66 atoms): 403 s on 16 vCPUs (AMD EPYC).", "starts for a second search with the learned potential PET-MAD and D3(BJ) (66 atoms): 234 s on 8 vCPUs (AMD EPYC).", "searches for saddles and their ends with a learned potential, and not DFT, 6 runs (66 atoms): 9 to 38 s each on one shared H100.", "single points on a second search's paths with the learned potential PET-MAD and D3(BJ) (66 atoms): 26 s on 4 vCPUs (AMD EPYC).", "r²SCAN+rVV10 search for saddles and their ends in the DFT code, with the learned potential PET-MAD choosing the steps (66 atoms): 1,990 s on 16 vCPUs (AMD EPYC).", "r²SCAN+rVV10 relaxation of a molecule in the DFT code, with the learned potential PET-MAD choosing the steps, 2 runs (2 atoms): 19 s each on 8 vCPUs (AMD EPYC).", "r²SCAN+rVV10 single point of a molecule in the DFT code, with a search for lower electronic states, 2 runs (2 atoms): 50 to 51 s each on 8 vCPUs (Intel Xeon).", "rev-vdW-DF2 single point of a molecule in the DFT code, with a search for lower electronic states (2 atoms): 31 s on 8 vCPUs (AMD EPYC).", "RPBE single point of a molecule in the DFT code, with a search for lower electronic states (2 atoms): 25 s on 8 vCPUs (AMD EPYC).", "rev-vdW-DF2 single point, with a search for lower electronic states, 2 runs (66 atoms): 355 to 551 s each on 16 vCPUs (AMD EPYC).", "RPBE single point, with a search for lower electronic states, 2 runs (66 atoms): 311 to 537 s each on 16 vCPUs (AMD EPYC).", "rev-vdW-DF2 single points on 3 structures in the DFT code, with a search for lower electronic states (66 atoms): 1,373 s on 16 vCPUs (AMD EPYC).", "RPBE single points on 3 structures in the DFT code, with a search for lower electronic states (66 atoms): 1,002 s on 16 vCPUs (Intel Xeon).", "r²SCAN+rVV10 force constants by finite differences in the DFT code, 4 runs (64 to 66 atoms): 1,157 to 1,645 s each on 16 vCPUs (AMD EPYC, Intel Xeon).", "r²SCAN+rVV10 force constants by finite differences in the DFT code (2 atoms): 65 s on 8 vCPUs (AMD EPYC).", "relaxations with a learned potential, and not DFT (66 atoms): 1 s on one shared H100."]}